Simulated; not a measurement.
{"formula": "In5Ga4Sn", "space_group": "Cm", "property": "Bader charges", "method": {"name": "r²SCAN, with Bader's analysis of the density", "program": "our DFT code", "known_error": "In our tests on over 100 crystals, our DFT code's and VASP's mean charges of an element differed by 0.01 e in the median, and by about 0.3 e at most, in perchlorates, where our DFT code's match a calculation with all the electrons."}, "notes": ["Sites are numbered by element in the order of the structure's list, and are given only where an element's atoms differ by 0.05 e or more.", "A Bader charge is not an oxidation state: in a salt it's usually smaller, and in an alloy it also counts how the atoms share the space.", "Our own script averages the atoms' charges, and gives any maximum of the density on a bond between two like atoms of a non-metal or metalloid to those atoms.", "Electrons between the atoms, as in an electride, count as an atom's unless the density has a maximum there.", "The values leave out spin–orbit coupling.", "The remaining notes are on the crystal's structure and ground state.", "r²SCAN puts grey tin, the reference for Sn, about 0.1 eV per atom too far below white tin, the metal (against the real difference in Mehl et al., arXiv:2010.07168). So a metal's formation energy can be about 0.1 eV too high for each Sn atom, as our fit to measured intermetallics also finds, with a wide scatter. That changes its energy above the hull only where elemental Sn is a competing phase."], "caution": "The crystal's structure or ground state is in some doubt; see the notes after the results.", "structure": {"cell": {"a": 13.861, "b": 3.601, "c": 11.57, "beta": 55.84}, "sites": [["In", "2a", 0, 0, 0], ["In", "2a", 0.1145, 0, 0.6822], ["In", "2a", 0.186, 0, 0.3823], ["In", "2a", 0.3986, 0, 0.7628], ["In", "2a", 0.5801, 0, 0.1744], ["Ga", "2a", 0.4898, 0, 0.4685], ["Ga", "2a", 0.6995, 0, 0.8546], ["Ga", "2a", 0.8164, 0, 0.5747], ["Ga", "2a", 0.8784, 0, 0.3095], ["Sn", "2a", 0.2931, 0, 0.0725]], "relaxed_in": "r²SCAN", "starting_structure": "a calculated one from the Alexandria database"}, "values": {"mean_charges_e": {"In": 0.11, "Ga": -0.11, "Sn": -0.13}, "charges_of_unlike_sites_e": {"In1": 0.1, "In2": 0.08, "In3": 0.14, "In4": 0.13, "In5": 0.11, "Ga1": -0.11, "Ga2": -0.15, "Ga3": -0.09, "Ga4": -0.09}, "mean_basin_volumes_Å3": {"In": 25.1, "Ga": 21.2, "Sn": 28.6}}, "ground_state": {"method": "r²SCAN", "program": "our DFT code", "energy_above_hull_meV_per_atom": 91, "magnetic_order": "none"}, "notes_on_the_results": {"notes": ["The remaining notes are on the crystal's structure and ground state.", "The crystal's relaxation moved far from the starting structure."]}, "run_times": {"this_property": ["Our DFT code, r²SCAN single point with Bader charges (10 atoms, 384 k-points): 25 s on 16 vCPUs (AMD EPYC)."]}}